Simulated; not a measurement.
{"material": "amorphous SiO₂/largely crystalline HfO₂ with an oxide layer of 75% Sr and 25% Ho", "family": "dipole layers between amorphous silica and largely crystalline hafnia", "design": {"dopant": "Sr", "codopant": "Ho", "share": 25}, "added_cations_1e14_per_cm2": {"Ho": 1.81, "Sr": 5.44}, "method": "Learned potentials made this structure. NEP89 quenched the two films, and PET-MAD relaxed them, and then, with every mass set to 25 u, melted the middle of the stack at 5000 K, held it at 3200 K for 4.5 ps, cooled it to 1400 K in 9 ps and then to 100 K, and relaxed it. r²SCAN in our DFT code at 500 eV (PAW, Γ point, dipole correction) then relaxed it for up to 12 steps, towards 0.12 eV/Å. Atoms tagged 0 stayed where the potentials put them, and those tagged 2 moved as one body. The undoped stacks' and crystalline oxides' values were calculated beforehand in our DFT code, with the same PAW files. A threshold shift is the vacuum step of a blank, which is the same stack with a layer of HfO₂, less this stack's. The learned potential is poor for open 4f shells, so it melted Y in place of Ho, and only the DFT relaxation tells the two apart. There Ho is trivalent, with its 4f electrons held in the core, so their levels are left out of the gap.", "check_against_measurements": "This method missed its check: for six elements, differences between mean shifts were 0.32 V off, where 0.25 was allowed and predicting no change gives 0.44. That supports a large change's direction, and not its size. The other quantities are unchecked. No measured shift was compared for Ho. Measured with Sr alone, in other stacks: the most negative of five caps of unknown dose (Kirsch et al., Applied Physics Letters, 2008), whose shifts were 0.25 to 0.6 V in size (Sivasubramani et al., VLSI Symposium 2007).", "limits": "There is no silicon channel, gate metal or fixed charge, and the layer was put at the interface by hand. The potentials have no explicit long-range electrostatics. PET-MAD's energies favour large dipoles more than r²SCAN's do, so it probably exaggerates differences between layers. The slab's free faces can set its gap. The melt's height is fixed by an assumed volume for each oxide, which the added thickness mostly repeats.", "note": "This is one small glass. Its step scatters from glass to glass by 0.6 to 1.2 V, depending on the layer, so only the mean of many is a prediction. A state's shares are as our DFT code divides it among the atoms, and another division would give other shares.", "caution": "Some of these results are doubtful; see the notes after them.", "zero_of_the_shifts": "The blank only adds HfO₂ to HfO₂, which should shift nothing, yet its vacuum step lies 0.26 ± 0.05 V from that of the stack with no layer, for an unknown cause. So the zero of these shifts is unsure by about that much, and those from the blank were mostly more negative than the measured ones.", "threshold_shift_of_all_cells_V": {"mean": -0.954, "standard_error": 0.081, "cells": 128, "mean_from_the_stack_with_no_layer": -0.689}, "r2SCAN": {"vacuum_step_hafnia_less_silica_eV": -1.194, "slab_gap_eV": 4.26, "highest_filled_state_shares": {"Si": 0.04, "O": 0.95, "Hf": 0.0, "Sr": 0.01, "Ho": 0.0}, "lowest_empty_state_shares": {"Si": 0.0, "O": 0.39, "Hf": 0.61, "Sr": 0.0, "Ho": 0.0}, "threshold_shift_V": -0.827, "largest_force_left_eV_per_angstrom": 0.088, "dopants": {"Ho": {"effective_coordination_number": 5.43, "oxygen_bond_angstrom": 2.234, "share_of_its_oxygens_on_Si": 0.7, "share_of_its_oxygens_on_Hf": 0.4}, "Sr": {"effective_coordination_number": 5.09, "oxygen_bond_angstrom": 2.516, "share_of_its_oxygens_on_Si": 0.6, "share_of_its_oxygens_on_Hf": 0.52}}, "Si_O_Si_bridges": 41, "oxygens_on_one_Si": 14, "O_O_bonds": 0}, "structure_from_the_learned_potentials": {"cell_angstrom": [10.5, 10.5, 29.0], "elements": "Si O O Si O O Si O O O O O O O O O O O Si Si O Si O O O O Si Si O O Si O O Si Si O Si O Si Si O O O O Si Si O O O O O O O Si Si O O O Si Si Si O O Si O O O Si O O O Si O Hf Hf O Hf O O O Hf O O Hf O O O O O O Hf Hf Hf O O O O Hf O Hf Hf O O Hf Hf O O Hf O Hf Hf O Hf O Hf O Hf O O O O O Hf O O Hf O O O Hf O O O O O O O O O O O Hf O Hf O O O Sr Ho Sr Sr O O O O Sr O Sr Ho O Sr", "tags": "11011001011100100110111101100100010001010000011110010010001101101000101011122212211221222112121122221112122112222112111122112212112121122122111211111111111111111", "positions_angstrom": [[4.048, 0.719, 13.224], [3.734, 6.77, 9.936], [6.627, 9.704, 5.607], [9.102, 4.409, 14.404], [8.37, 8.347, 14.966], [6.718, 4.893, 7.801], [4.509, 2.993, 8.514], [5.852, 2.976, 9.394], [7.6, 8.615, 7.899], [2.683, 0.11, 12.527], [6.07, 6.849, 14.785], [9.884, 3.002, 10.707], [5.556, 5.339, 5.464], [1.045, 4.351, 6.125], [4.108, 9.47, 9.931], [8.348, 3.036, 8.464], [1.243, 9.675, 5.738], [8.469, 5.911, 14.196], [4.709, 8.022, 10.503], [0.204, 8.68, 6.514], [6.32, 7.905, 10.016], [8.489, 3.276, 11.432], [3.633, 2.169, 13.802], [0.912, 9.337, 10.824], [4.457, 6.346, 7.583], [4.646, 10.181, 14.382], [1.309, 6.84, 13.302], [7.862, 9.688, 6.684], [9.864, 2.401, 6.427], [0.141, 4.255, 14.88], [4.021, 10.445, 8.624], [7.293, 3.114, 6.016], [2.915, 6.08, 5.491], [0.578, 2.266, 9.862], [3.371, 5.82, 8.646], [4.822, 3.277, 6.935], [7.117, 3.914, 9.045], [8.95, 9.023, 10.038], [1.555, 5.878, 6.38], [7.636, 6.925, 15.203], [3.652, 4.265, 9.064], [3.831, 10.454, 5.503], [1.917, 5.953, 7.961], [3.85, 1.557, 8.713], [6.113, 4.17, 6.462], [1.467, 9.576, 12.353], [7.676, 4.411, 10.508], [7.45, 10.052, 12.594], [7.544, 1.975, 11.52], [1.891, 1.73, 6.356], [5.171, 9.845, 7.642], [1.835, 2.274, 10.806], [8.015, 0.734, 7.172], [0.844, 2.901, 6.861], [6.749, 0.555, 11.564], [9.223, 9.119, 6.006], [2.683, 10.059, 7.788], [0.941, 3.118, 8.474], [10.44, 9.664, 9.552], [7.368, 9.027, 9.464], [2.395, 0.167, 6.301], [4.774, 7.916, 12.078], [6.79, 10.458, 10.01], [8.362, 2.306, 6.993], [0.178, 9.734, 13.341], [4.749, 7.971, 5.584], [0.517, 7.113, 6.123], [4.431, 6.442, 5.969], [10.468, 0.779, 9.382], [0.293, 8.938, 8.121], [8.749, 3.704, 12.976], [5.069, 9.499, 6.043], [7.96, 9.175, 17.863], [6.257, 2.036, 19.289], [8.993, 0.45, 18.051], [3.582, 9.093, 21.717], [4.699, 7.345, 22.006], [6.064, 0.342, 23.478], [2.385, 5.606, 17.972], [3.58, 5.599, 21.717], [4.697, 0.344, 22.003], [7.736, 1.971, 17.714], [9.417, 0.255, 16.041], [7.362, 9.088, 23.106], [3.582, 2.096, 21.715], [10.125, 7.304, 19.828], [8.832, 5.591, 21.717], [6.108, 2.088, 21.519], [8.506, 0.338, 23.528], [2.548, 5.834, 13.715], [8.928, 7.368, 18.083], [2.114, 9.092, 23.11], [0.99, 5.563, 19.435], [3.258, 3.846, 23.529], [3.298, 7.34, 16.141], [5.004, 3.804, 19.895], [8.506, 3.836, 23.527], [4.696, 3.847, 22.003], [8.511, 7.34, 23.534], [7.359, 2.087, 23.104], [0.204, 9.304, 15.433], [5.23, 8.831, 17.74], [10.277, 2.316, 17.717], [2.111, 2.094, 23.105], [3.677, 7.463, 18.135], [0.815, 3.844, 23.479], [8.833, 9.088, 21.717], [1.064, 8.89, 19.375], [2.419, 1.999, 18.07], [9.95, 7.34, 22.009], [9.946, 3.839, 22.004], [0.862, 9.083, 21.526], [7.362, 5.589, 23.106], [7.583, 0.389, 19.611], [6.364, 9.154, 19.335], [3.263, 7.346, 23.536], [0.964, 2.286, 19.402], [7.464, 4.2, 18.906], [5.215, 0.897, 12.058], [1.782, 10.304, 15.692], [6.11, 9.086, 21.522], [6.07, 7.34, 23.48], [3.56, 3.766, 18.181], [2.189, 3.883, 19.755], [6.065, 3.843, 23.478], [2.111, 5.595, 23.109], [10.145, 5.538, 17.767], [0.858, 2.088, 21.521], [4.941, 5.55, 17.869], [8.893, 3.797, 17.603], [6.109, 5.59, 21.521], [0.006, 0.324, 19.609], [0.859, 5.588, 21.524], [10.135, 3.839, 19.839], [3.149, 3.931, 16.173], [3.257, 0.346, 23.528], [8.831, 2.087, 21.714], [2.169, 7.247, 19.719], [0.82, 7.339, 23.484], [0.816, 0.344, 23.479], [5.07, 0.393, 19.753], [6.148, 5.626, 19.446], [4.936, 7.368, 19.889], [9.947, 0.338, 22.004], [0.234, 6.413, 12.251], [7.804, 6.351, 16.724], [5.118, 2.471, 17.657], [2.86, 3.808, 12.12], [1.765, 5.667, 15.898], [8.862, 7.955, 12.415], [7.251, 10.452, 14.914], [0.658, 7.322, 14.775], [2.664, 9.273, 18.386], [8.204, 3.771, 15.653], [0.025, 8.633, 17.564], [3.867, 0.263, 17.032], [7.442, 7.225, 19.429], [1.431, 2.165, 15.594], [4.207, 7.925, 14.143], [2.184, 8.181, 12.857], [5.589, 4.424, 15.764]]}, "structure_after_r2SCAN": {"cell_angstrom": [10.5, 10.5, 29.0], "elements": "Si O O Si O O Si O O O O O O O O O O O Si Si O Si O O O O Si Si O O Si O O Si Si O Si O Si Si O O O O Si Si O O O O O O O Si Si O O O Si Si Si O O Si O O O Si O O O Si O Hf Hf O Hf O O O Hf O O Hf O O O O O O Hf Hf Hf O O O O Hf O Hf Hf O O Hf Hf O O Hf O Hf Hf O Hf O Hf O Hf O O O O O Hf O O Hf O O O Hf O O O O O O O O O O O Hf O Hf O O O Sr Ho Sr Sr O O O O Sr O Sr Ho O Sr", "tags": "11011001011100100110111101100100010001010000011110010010001101101000101011122212211221222112121122221112122112222112111122112212112121122122111211111111111111111", "positions_angstrom": [[4.074, 0.805, 13.067], [3.742, 6.749, 9.94], [6.627, 9.704, 5.607], [8.791, 4.371, 14.254], [7.923, 8.174, 14.911], [6.718, 4.893, 7.801], [4.509, 2.993, 8.514], [5.845, 2.988, 9.394], [7.6, 8.615, 7.899], [2.638, 0.234, 12.509], [5.661, 6.6, 14.588], [9.906, 3.035, 10.672], [5.556, 5.339, 5.464], [1.045, 4.351, 6.125], [4.102, 9.448, 9.91], [8.348, 3.036, 8.464], [1.243, 9.675, 5.738], [8.128, 5.842, 13.969], [4.71, 8.017, 10.486], [0.204, 8.68, 6.514], [6.329, 7.89, 10.019], [8.467, 3.233, 11.319], [3.903, 2.333, 13.581], [1.008, 9.46, 10.684], [4.457, 6.346, 7.583], [4.59, 10.255, 14.243], [1.146, 6.912, 12.947], [7.862, 9.688, 6.684], [9.864, 2.401, 6.427], [-0.195, 4.297, 14.78], [4.021, 10.445, 8.624], [7.293, 3.114, 6.016], [2.915, 6.08, 5.491], [0.553, 2.24, 9.826], [3.371, 5.82, 8.646], [4.822, 3.277, 6.935], [7.117, 3.914, 9.045], [8.948, 9.048, 10.028], [1.555, 5.878, 6.38], [7.202, 6.734, 15.026], [3.652, 4.265, 9.064], [3.831, 10.454, 5.503], [1.917, 5.953, 7.961], [3.85, 1.557, 8.713], [6.113, 4.17, 6.462], [1.441, 9.684, 12.237], [7.671, 4.432, 10.482], [7.392, 10.033, 12.475], [7.538, 1.931, 11.32], [1.891, 1.73, 6.356], [5.171, 9.845, 7.642], [1.814, 2.184, 10.764], [8.015, 0.734, 7.172], [0.844, 2.901, 6.861], [6.728, 0.534, 11.428], [9.223, 9.119, 6.006], [2.683, 10.059, 7.788], [0.941, 3.118, 8.474], [10.418, 9.697, 9.515], [7.374, 9.01, 9.449], [2.395, 0.167, 6.301], [4.76, 7.924, 12.055], [6.758, 10.446, 9.884], [8.362, 2.306, 6.993], [0.09, 9.837, 13.129], [4.749, 7.971, 5.584], [0.517, 7.113, 6.123], [4.431, 6.442, 5.969], [10.374, 0.81, 9.302], [0.293, 8.938, 8.121], [8.628, 3.596, 12.865], [5.069, 9.499, 6.043], [7.672, 9.249, 17.497], [5.934, 2.103, 18.893], [8.679, 0.524, 17.729], [3.218, 9.132, 21.295], [4.336, 7.384, 21.584], [5.7, 0.381, 23.056], [2.06, 5.655, 17.592], [3.217, 5.637, 21.296], [4.333, 0.383, 21.581], [7.393, 1.982, 17.33], [9.29, 0.232, 15.744], [6.999, 9.126, 22.685], [3.218, 2.135, 21.294], [9.769, 7.362, 19.414], [8.468, 5.63, 21.296], [5.745, 2.127, 21.098], [8.143, 0.377, 23.106], [2.242, 5.782, 13.385], [8.596, 7.413, 17.662], [1.75, 9.131, 22.688], [0.638, 5.618, 19.028], [2.894, 3.885, 23.108], [2.857, 7.436, 15.796], [4.619, 3.85, 19.484], [8.143, 3.875, 23.105], [4.333, 3.886, 21.582], [8.148, 7.379, 23.112], [6.996, 2.126, 22.682], [0.122, 9.315, 15.178], [4.949, 8.813, 17.31], [9.922, 2.368, 17.363], [1.748, 2.133, 22.684], [3.33, 7.489, 17.766], [0.452, 3.883, 23.058], [8.47, 9.126, 21.295], [0.752, 8.924, 18.99], [2.089, 2.029, 17.713], [9.587, 7.378, 21.587], [9.583, 3.878, 21.582], [0.499, 9.122, 21.104], [6.998, 5.627, 22.685], [7.26, 0.438, 19.264], [6.046, 9.19, 18.934], [2.9, 7.385, 23.114], [0.637, 2.332, 19.013], [7.101, 4.115, 18.693], [5.184, 0.857, 11.854], [1.659, 10.35, 15.403], [5.746, 9.125, 21.1], [5.706, 7.379, 23.058], [3.216, 3.838, 17.809], [1.827, 3.941, 19.361], [5.702, 3.881, 23.056], [1.748, 5.634, 22.688], [9.813, 5.589, 17.387], [0.495, 2.127, 21.1], [4.593, 5.552, 17.45], [8.529, 3.872, 17.344], [5.746, 5.628, 21.1], [-0.319, 0.359, 19.226], [0.496, 5.627, 21.102], [9.77, 3.888, 19.415], [2.726, 3.92, 15.799], [2.894, 0.384, 23.106], [8.467, 2.126, 21.292], [1.83, 7.277, 19.341], [0.456, 7.378, 23.063], [0.452, 0.383, 23.057], [4.734, 0.422, 19.306], [5.82, 5.667, 18.999], [4.603, 7.392, 19.473], [9.584, 0.377, 21.582], [0.134, 6.643, 11.789], [7.412, 6.141, 16.55], [4.792, 2.531, 17.252], [2.88, 3.876, 11.841], [1.43, 5.687, 15.532], [8.675, 7.878, 12.366], [7.063, 10.388, 14.798], [0.334, 7.338, 14.361], [2.382, 9.321, 18.069], [7.837, 3.706, 15.401], [-0.206, 8.573, 17.173], [3.624, 0.333, 16.77], [7.117, 7.27, 19.022], [0.979, 2.155, 15.353], [4.053, 8.034, 14.051], [2.121, 8.256, 12.73], [5.104, 4.045, 15.21]]}, "notes_on_the_results": {"known_limit": "Where our DFT code holds a lanthanide's 4f shell in the core, it uses pslibrary's PAW files with an added f projector. That projector was set by agreement with VASP, so a repeat in VASP isn't wholly independent. "}, "run_times": ["melt and quench of 2 cells with the learned potential PET-MAD, 64 runs (161 atoms): 2,515 to 6,656 s each on 4 vCPUs (AMD EPYC, Intel Xeon).", "r²SCAN relaxation in our DFT code, 128 runs (161 atoms): 128 to 1,848 s each on 16 vCPUs (AMD EPYC, Intel Xeon).", "HSE06 single point in our DFT code, 4 runs (161 atoms): 502 to 836 s each on 16 vCPUs (AMD EPYC, Intel Xeon)."]}